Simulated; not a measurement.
{"formula": "SrCoF4", "space_group": "Ama2", "property": "relaxed structure and formation energy", "method": {"name": "r²SCAN+U (U = 2.3 eV on Co)", "program": "dft", "known_error": "On oxides and halides with a U in our tests, it missed measured formation enthalpies by 0.03 eV per atom and volumes by 1% on average. Its competing phases and elements may have used any of our builds. Put on one zero, their energies agreed within 0.13 meV per atom in nine of ten, but about one magnetic run in fifty ended in another state."}, "notes": ["A learned potential took the relaxation's first steps, and DFT finished it. No distortion of lower symmetry was looked for, except any that an order of spins or orbitals brings, so the crystal may be unstable against one.", "The hull is built from a list of measured and predicted phases of these elements, in the same method. Most of those were relaxed by a learned potential and then loosely by DFT, which in a few left the potential's cell as it was.", "The energies of the metals with a U, and of O₂, F₂ and Cl₂, each have a shift that is fitted to measured formation enthalpies.", "In our tests on fluorides of Cr and Co, the method favoured the metal's higher valence by about 0.2 eV per metal atom, which bears on the energy above the hull.", "A label such as F1 counts that element's sites, in the structure's order.", "The formation energy is relative to fcc Sr (ferromagnetic in r²SCAN, unlike the real metal; the moments lower that metal by about 8 meV per Sr atom), Co's fitted energy and F₂'s fitted energy.", "Its gap is called direct or indirect in the zone of the magnetic cell, which is twice as large as the crystal's primitive cell and folds its bands.", "In our tests on five chlorides and bromides, the gap in r²SCAN with a U was up to 1.5 eV too narrow. We have tested no fluoride, whose gap may be several eV too narrow.", "r²SCAN+U can choose the wrong magnetic order, or give one to a crystal that really has none.", "With a U, an order of the d orbitals can distort a crystal far more than it really does."], "caution": "Some of these results are doubtful; see the notes after them.", "structure": {"cell": {"a": 5.553, "b": 14.945, "c": 4.109}, "sites": [["Sr", "4b", 0.25, 0.1683, 0], ["Co", "4b", 0.25, 0.4072, 0.0091], ["F", "4a", 0, 0, 0.5327], ["F", "4b", 0.25, 0.3926, 0.5112], ["F", "8c", 0.0064, 0.1899, 0.5018]], "relaxed_in": "r²SCAN+U (U = 2.3 eV on Co)", "before_relaxation": {"source": "a calculated one from the Alexandria database", "space_group": "Cmcm", "cell": {"a": 4.135, "b": 15.312, "c": 5.649}, "sites": [["Sr", "4c", 0, 0.3275, 0.25], ["Co", "4c", 0, 0.091, 0.25], ["F", "4a", 0, 0, 0], ["F", "4c", 0, 0.609, 0.25], ["F", "8f", 0, 0.1883, 0.5054]]}}, "values": {"formation_energy_eV_per_atom": -3.239, "energy_above_hull_meV_per_atom": 70, "band_gap_eV": 3.91, "gap_is_direct": false, "least_direct_gap_eV": 3.93, "density_g_per_cm3": 4.33, "volume_Å3_per_atom": 14.21, "magnetic_order": "antiferromagnetic", "kind_of_order_is_decided_in_this_method": true, "net_moment_μB_per_formula_unit": 0.0, "dimensions_of_bonding": 3, "is_polar": true, "nearest_neighbours_Å": {"Co–F": 1.96, "Sr–F": 2.47}, "neighbours": {"Sr": "8 F (6 at 2.47 to 2.55 and 2 at 2.92 Å) [2 more F at 3.46 Å]", "Co": "6 F at 1.96 to 2.07 Å [CoF₆ octahedron, angles 85 to 97°]", "F1": "2 Co at 1.96 Å (174° apart)", "F2": "2 Co at 2.06 and 2.07 Å (168° apart) and 2 Sr at 2.92 Å", "F3": "1 Co at 2.03 Å and 3 Sr (1 at 2.47, 1 at 2.49 and 1 at 2.55 Å)"}, "shortest_distances_of_other_pairs_Å": {"Sr–Co": 3.57, "Co–Co": 3.92}, "lowest_mixture_of_other_formulas": [{"formula": "CoF2", "space_group": "P4_2/mnm", "share_of_atoms": 0.5, "formation_energy_eV_per_atom": -2.363, "structure_is_from": "the Materials Project"}, {"formula": "SrF2", "space_group": "Fm-3m", "share_of_atoms": 0.5, "formation_energy_eV_per_atom": -4.254, "structure_is_from": "the Materials Project"}], "energy_above_that_mixture_meV_per_atom": 70}, "notes_on_the_results": {"notes": ["The crystal's relaxation began in space group Cmcm with 12 atoms in the primitive cell, and didn't keep that symmetry.", "Through its 8 F, Sr shares edges with 6 Sr and 5 Co, and corners with 2 Sr. Through its 6 F, Co shares edges with 5 Sr, and corners with 4 Co (Co–F–Co 168 to 174°).", "Another structure of this formula, one built by analogy with a form of BaCoF₄, in space group Cmc2_1, lies 42 meV per atom below the crystal. That structure has a formation energy of −3.280 eV per atom and 13.8 Å³ per atom, and is listed with 12 atoms in its primitive cell. On its own mesh of k-points, that structure's gap is 4.0 eV in r²SCAN+U (a full calculation may find another magnetic order, and a gap that differs by about 1 eV).", "Occupations of the d shells' natural orbitals, out of 1 for each spin, with U = 2.3 eV on Co: Co, majority 1.00 × 3, 0.99 × 2 and minority 1.00 × 2, 0.10, 0.09, 0.03.", "The electrons with a U may settle in several states, and this is the lowest that a search found in this cell. The orbitals with a U have less symmetry than the starting structure, and the atoms were free to follow."]}, "run_times": {"relaxation_and_ground_state": ["The learned potential PET-OMat, first guess at the structure, which DFT may not use (12 atoms): 10 s on 4 vCPUs (Intel Xeon).", "r²SCAN+U single point, 17 runs: from 7 s (12 atoms, 36 k-points, light settings) to 31 s (24 atoms, 24 k-points, spin-polarised, light settings) on 4 vCPUs (AMD EPYC), summing to 5.8 min.", "r²SCAN+U single point (24 atoms, 18 k-points, spin-polarised, light settings): 46 s on 16 vCPUs (Intel Xeon).", "r²SCAN+U search for the lowest filling of the orbitals, 3 runs (spin-polarised, light settings): from 24 s (24 atoms, 12 k-points) to 4.8 min (12 atoms, 36 k-points) on 4 vCPUs (AMD EPYC), summing to 8.1 min.", "r²SCAN+U relaxation, 3 runs (12 atoms, 48 k-points, spin-polarised): from 35 s (6 steps) to 49 s (8 steps) on 4 vCPUs (AMD EPYC), summing to 2.0 min.", "r²SCAN+U relaxation, 2 runs (spin-polarised): 16 s (12 atoms, 216 k-points, 2 steps) and 70 s (24 atoms, 120 k-points, 5 steps) on 16 vCPUs (AMD EPYC).", "r²SCAN+U single point with band energies, 2 runs (24 atoms, 120 k-points, spin-polarised): 49 s (bands at 48 k-points) and 71 s (bands at 86 k-points) on 16 vCPUs (AMD EPYC).", "Together these used 2.2 vCPU-hours."]}}